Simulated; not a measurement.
{"material": "amorphous Ge₄₂As₂₀S₃₈", "family": "selector and phase-change alloys", "design": {"base": "Ge", "second": "S", "second_percent": 38, "third": "As", "third_percent": 20, "fourth": null, "fourth_percent": 0}, "nominal_atomic_percent": {"As": 20.0, "Ge": 42.0, "S": 38.0}, "method": "A learned potential (a NEP) cooled 6 melts of about 100 atoms (starting temperature 1200 K) at 0.7 K/ps, under 0.3 GPa, and another, PET-MAD, annealed them. r²SCAN+rVV10 then relaxed each glass's atoms and volume at 0 K. The melts were cooled under a load, which was chosen to bring six trial glasses near their measured densities. So fast a quench leaves more disorder than a real glass has, and the composition may really crystallise or unmix. VASP then calculated the cells in r²SCAN+rVV10 at one k-point, without spin. A cell counts as relaxed if no force is over 0.15 eV/Å. A learned potential proposes how the ions follow a strain or a field, and directions in which it slides are pinned. That can leave one cell's modulus a fifth too high. The moduli are Voigt's averages, an upper bound. Neighbours are counted within 0.4 Å of the sum of their covalent radii but not across four-membered rings, and their means are over the atoms. The mean bond length averages each kind of bond's median. The formation energy is from the elements' crystals and molecules, whose runs had their own cutoff and k-meshes, with no correction. The electrons' responses are plain r²SCAN's. The spectrum is of independent electrons on a finer mesh, with the empty bands raised by HSE06's shift. Tauc's line is fitted where α is 100,000 to 400,000 per cm. The index is at 1550 nm, from that spectrum alone. The index leaves out the defects' absorption, below the Tauc gap or under 0.25 eV in r²SCAN. A nearly gapless cell's index can be a fifth from the others'.", "check_against_measurements": {"summary": "Against measurements on chalcogenide films and glasses, this method's mean error, and its root-mean-square error in a change, were: density 3% low and 4% (32 cases, and 1 with no value); Young's modulus 14% low and 20% (32 cases); index 7% high and 11% (18 cases); dielectric constant κ 4% high and 24% (8 cases, and 2 with no value); Tauc gap 22% low and 29% (27 cases). Over amorphous materials of all sorts, they were 1% high and 2% for 50 bond lengths, and 1% high and 13% for 53 coordination numbers. Between like materials the Tauc gap did no better than predicting no change. There were too few cases to judge dielectric constant κ. No formation energy or thermal conductivity was compared.", "properties": {"density": {"bar": "met", "least_change_taken_as_resolved": "10%"}, "Young's modulus": {"bar": "missed, with an error in a change of 20%, against a bar of 13% and 44% for predicting no change", "least_change_taken_as_resolved": "22%"}, "refractive index": {"bar": "missed, with an error in a change of 11%, against a bar of 3.5% and 22% for predicting no change", "least_change_taken_as_resolved": "13%"}, "mean bond length": {"bar": "missed, with an error in a change of 2.7% among films, against a bar of 2% and 22% for predicting no change", "least_change_taken_as_resolved": "4%"}, "mean coordination number": {"bar": "missed, with an error in a change of 13% (15% among films), against a bar of 10% and 69% for predicting no change", "least_change_taken_as_resolved": "17%"}}, "failed": {"Tauc gap, between like materials": "an error in a change of 29%, against a bar of 9% and 24% for predicting no change"}}, "remarks": ["Tauc's line is fitted to the cells' mean r²SCAN spectrum of independent electrons, raised by that much, where α is 100,000 to 400,000 cm⁻¹."], "density_g_per_cm3": {"mean": 3.974, "standard_error": 0.02, "cells": 6}, "youngs_modulus_gpa": {"mean": 37.565, "standard_error": 0.941, "cells": 6}, "refractive_index": {"mean": 3.342, "standard_error": 0.059, "cells": 4}, "static_dielectric_constant": {"mean": 15.856, "standard_error": 0.605, "cells": 4}, "tauc_gap_ev": {"mean": 0.96, "standard_error": 0.041, "cells": 4}, "mean_coordination": {"mean": 3.017, "standard_error": 0.011, "cells": 6}, "mean_bond_length_angstrom": {"mean": 2.376, "standard_error": 0.002, "cells": 6}, "formation_energy_ev_per_atom": {"mean": -0.101, "standard_error": 0.004, "cells": 6}, "reuss_lower_bound_on_youngs_modulus_gpa": 34.973, "neighbours": {"As": {"As": {"number": 1.083, "median_distance_angstrom": 2.491}, "Ge": {"number": 1.8, "median_distance_angstrom": 2.484}, "S": {"number": 0.167, "median_distance_angstrom": 2.273}}, "Ge": {"As": {"number": 0.857, "median_distance_angstrom": 2.484}, "Ge": {"number": 1.024, "median_distance_angstrom": 2.522}, "S": {"number": 1.885, "median_distance_angstrom": 2.275}}, "S": {"As": {"number": 0.088, "median_distance_angstrom": 2.273}, "Ge": {"number": 2.083, "median_distance_angstrom": 2.275}}}, "spectrum": {"note": "Near and below the gap it includes the defect states that so fast a quench leaves.", "photon_energy_ev": [0.5, 1.0, 1.5, 2.0, 2.5, 3.0, 3.5, 4.0], "epsilon_2": [0.0, 1.454, 3.218, 4.803, 6.293, 7.926, 9.387, 10.501]}, "notes_on_the_results": {"remarks": ["HSE06's highest filled and lowest empty levels at Γ, which may be a defect's, lie 0.96, 1.05, 0.90, 1.14 eV apart in the cells. It puts the six levels on each side of the gap 0.40 eV further apart, on average, than r²SCAN does.", "The cells' own indices are 3.456, 3.423, 3.210, 3.275, and those cells' mean density is 3.990 g/cm³."]}, "run_times": ["melt and quench on a learned NEP in LAMMPS, and an anneal on PET-MAD-S 1.6, 6 runs (100 atoms): 1,179 to 1,339 s each on 4 vCPUs (AMD EPYC).", "r²SCAN+rVV10 relaxation in VASP, 6 runs (100 atoms): 351 to 1,205 s each on 16 vCPUs (AMD EPYC, Intel Xeon).", "r²SCAN response to a field in VASP, 4 runs (100 atoms): 1,543 to 3,035 s each on 16 vCPUs (AMD EPYC).", "r²SCAN+rVV10 force constants in VASP, 4 runs (100 atoms): 435 to 649 s each on 16 vCPUs (AMD EPYC).", "r²SCAN+rVV10 elastic constants in VASP, 6 runs (100 atoms): 647 to 1,105 s each on 16 vCPUs (AMD EPYC, Intel Xeon).", "HSE06 levels in VASP, 4 runs (100 atoms): 96 to 197 s each on 16 vCPUs (AMD EPYC, Intel Xeon).", "r²SCAN optical spectrum in VASP, 4 runs (100 atoms): 404 to 761 s each on 16 vCPUs (AMD EPYC)."]}